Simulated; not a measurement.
{"formula": "Cr2Ni6Ir", "space_group": "Fmmm", "property": "relaxed structure and formation energy", "method": {"name": "r²SCAN", "program": "dft", "known_error": "On magnetic metals in our tests, it missed measured formation enthalpies by 0.08 eV per atom and volumes by 2% on average. Its competing phases and elements may have used any of our builds. Put on one zero, their energies agreed within 0.13 meV per atom in nine of ten, but about one magnetic run in fifty ended in another state."}, "notes": ["A learned potential took the relaxation's first steps, and DFT finished it. No distortion of lower symmetry was looked for, except any that an order of spins or orbitals brings, so the crystal may be unstable against one.", "The values with spin–orbit coupling rest on a further run, with no atom moved and the spins started along c. All the others leave it out.", "The hull is built from a list of measured and predicted phases of these elements, in the same method. Most of those were relaxed by a learned potential and then loosely by DFT, which in a few left the potential's cell as it was.", "In our tests the cohesive energies of 22 transition metals missed by 0.4 eV per atom on average, and a compound carries its elements' errors in proportion.", "The states at the Fermi level are averaged over about 0.1 eV.", "A label such as Ni1 counts that element's sites, in the structure's order.", "The formation energy is relative to antiferromagnetic bcc Cr, ferromagnetic fcc Ni and fcc Ir.", "Our list of phases has no other structure of this formula, so none was compared.", "r²SCAN puts the magnetic metals Cr, Fe and Co too low in energy beside many of their compounds, so one that has been made can seem unstable, most of all where that element is among its competing phases. In our tests, the formation energies of CoSb, Co₂P, Zr₂Co, HfCo₂, FeGe, FeSi and Cr₃Si lay about 0.1 to 0.2 eV per atom above measured ones, but those of Pt's alloys with Cr or Fe (CrPt₃, FePt, FePt₃ and Fe₃Pt) lay about as far below.", "r²SCAN can give a metal moments that are too large, or that the real one lacks, and can choose the wrong order."], "values": {"formation_energy_eV_per_atom": 0.015, "energy_above_hull_meV_per_atom": 71, "cohesive_energy_eV_per_atom": 4.65, "band_gap_eV": 0.0, "states_at_fermi_level_per_eV_per_atom": 1.26, "unenhanced_sommerfeld_coefficient_mJ_per_K2_per_mol_of_atoms": 2.97, "density_g_per_cm3": 10.47, "volume_Å3_per_atom": 11.42, "magnetic_order": "antiferromagnetic", "kind_of_order_is_decided_in_this_method": true, "net_moment_μB_per_formula_unit": 0.0, "formation_energy_with_spin_orbit_eV_per_atom": 0.012, "band_gap_with_spin_orbit_eV": 0.0, "states_at_fermi_level_with_spin_orbit_per_eV_per_atom": 1.25, "dimensions_of_bonding": 3, "is_polar": false, "nearest_neighbours_Å": {"Ni–Ni": 2.46, "Cr–Ni": 2.52, "Cr–Ir": 2.53}, "neighbours": {"Cr": "8 Ni (2 at 2.52 and 6 at 2.54 Å), 2 Ir at 2.53 Å and 2 Cr at 2.59 Å [cuboctahedron]", "Ni1": "8 Ni (2 at 2.47, 2 at 2.48 and 4 at 2.56 Å), 2 Cr at 2.52 Å and 2 Ir at 2.55 Å [cuboctahedron]", "Ni2": "8 Ni at 2.46 to 2.56 Å, 3 Cr at 2.54 Å and 1 Ir at 2.54 Å [cuboctahedron]", "Ir": "4 Cr at 2.53 Å and 8 Ni (4 at 2.54 and 4 at 2.55 Å) [cuboctahedron]"}, "shortest_distances_of_other_pairs_Å": {"Ir–Ir": 3.62}, "lowest_mixture_of_other_formulas": [{"formula": "Ni", "share_of_atoms": 0.667}, {"formula": "CrIr", "space_group": "Pmma", "share_of_atoms": 0.222, "formation_energy_eV_per_atom": -0.249, "structure_is_by_analogy": true}, {"formula": "Cr", "share_of_atoms": 0.111}], "energy_above_that_mixture_meV_per_atom": 71}, "structure": {"cell": {"a": 3.616, "b": 10.531, "c": 10.796}, "sites": [["Cr", "8i", 0, 0, 0.3358], ["Ni", "8h", 0, 0.3298, 0], ["Ni", "16m", 0, 0.1688, 0.1682], ["Ir", "4a", 0, 0, 0]], "relaxed_in": "r²SCAN", "before_relaxation": {"source": "a calculated one from the Alexandria database", "space_group": "Fmmm", "cell": {"a": 3.571, "b": 10.718, "c": 10.735}, "sites": [["Cr", "8i", 0, 0, 0.3311], ["Ni", "8h", 0, 0.3306, 0], ["Ni", "16m", 0, 0.1647, 0.1697], ["Ir", "4a", 0, 0, 0]]}}, "run_times": {"relaxation_and_ground_state": ["The learned potential PET-OMat, first guess at the structure, which DFT may not use (9 atoms): 12 s on 4 vCPUs (AMD EPYC).", "r²SCAN single point, 2 runs (9 atoms): 11 s (81 k-points, spin-polarised) and 15 s (648 k-points, light settings) on 4 vCPUs (AMD EPYC).", "r²SCAN single point, 14 runs (spin-polarised): from 8 s (9 atoms, 648 k-points, light settings) to 52 s (18 atoms, 324 k-points, light settings) on 16 vCPUs (AMD EPYC), summing to 6.0 min.", "r²SCAN relaxation, 5 runs (spin-polarised, 6 steps): from 20 s (9 atoms, 375 k-points) to 61 s (18 atoms, 216 k-points) on 16 vCPUs (AMD EPYC), summing to 2.9 min.", "r²SCAN single point with band energies (18 atoms, 640 k-points, bands at 206 k-points, spin-polarised): 44 s on 16 vCPUs (AMD EPYC).", "r²SCAN single point with density of states (18 atoms, 96 k-points, 768-point k-mesh for the density of states, spin-polarised): 25 s on 16 vCPUs (AMD EPYC).", "r²SCAN+SOC single point with density of states (18 atoms, 96 k-points, 768-point k-mesh for the density of states): 2.0 min on 16 vCPUs (AMD EPYC).", "Together these used 3.3 vCPU-hours."]}}